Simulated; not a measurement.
{"formula": "NaB3O5", "space_group": "P2_1/c", "property": "relaxed structure and ground state", "method": {"name": "LAK", "program": "VASP 6.6.1", "in_general": "The crystal is relaxed with density functional theory in VASP, a plane-wave PAW code, using LAK, a meta-GGA functional, with spin. DFT starts from a learned potential's guess (PET-MAD or PET-OMat) where that lies near the starting structure, and from the starting structure too where the guess goes far. A few collinear magnetic orders are tried wherever a moment survives, and the relaxation keeps the starting symmetry unless such an order lowers it. All this is at 0 K, for perfectly ordered crystals, without zero-point energy, spin–orbit coupling, a Hubbard U or long-range dispersion forces. VASP gives the energies, forces and stresses, and our own optimiser moves the atoms and the cell, with the stress corrected for the finite cutoff."}, "structure": {"cell": {"a": 8.843, "b": 11.097, "c": 12.04, "beta": 90.28}, "sites": [["Na", "4e", 0.0673, 0.1678, 0.2112], ["Na", "4e", 0.3904, 0.0883, 0.0773], ["Na", "4e", 0.4075, 0.6306, 0.0618], ["B", "4e", 0.0153, 0.2211, 0.9158], ["B", "4e", 0.1425, 0.6022, 0.4629], ["B", "4e", 0.2058, 0.6174, 0.6636], ["B", "4e", 0.2506, 0.1588, 0.4629], ["B", "4e", 0.2774, 0.115, 0.6737], ["B", "4e", 0.294, 0.5368, 0.8452], ["B", "4e", 0.3239, 0.5446, 0.31], ["B", "4e", 0.3613, 0.1657, 0.8594], ["B", "4e", 0.3651, 0.7386, 0.7869], ["O", "4e", 0.0146, 0.6742, 0.479], ["O", "4e", 0.0584, 0.6765, 0.6753], ["O", "4e", 0.1149, 0.1879, 0.4], ["O", "4e", 0.1722, 0.5743, 0.3555], ["O", "4e", 0.2252, 0.5169, 0.7449], ["O", "4e", 0.2204, 0.1624, 0.5802], ["O", "4e", 0.2264, 0.5664, 0.5521], ["O", "4e", 0.3037, 0.5039, 0.1941], ["O", "4e", 0.3157, 0.0422, 0.4295], ["O", "4e", 0.305, 0.2002, 0.7571], ["O", "4e", 0.3218, 0.712, 0.6814], ["O", "4e", 0.3554, 0.6511, 0.869], ["O", "4e", 0.371, 0.2537, 0.444], ["O", "4e", 0.3998, 0.0481, 0.8783], ["O", "4e", 0.4203, 0.6513, 0.315]], "relaxed_in": "LAK", "starting_structure": "a measured one from the Crystallography Open Database", "before_relaxation": {"space_group": "P2_1/c", "cell": {"a": 8.99, "b": 11.033, "c": 12.107, "beta": 90.5}, "sites": [["Na", "4e", 0.0594, 0.161, 0.2141], ["Na", "4e", 0.3858, 0.0949, 0.0805], ["Na", "4e", 0.3992, 0.63, 0.0638], ["B", "4e", 0.0154, 0.2197, 0.9165], ["B", "4e", 0.1452, 0.6018, 0.4649], ["B", "4e", 0.2049, 0.6195, 0.6643], ["B", "4e", 0.2488, 0.1577, 0.4641], ["B", "4e", 0.2773, 0.1189, 0.6741], ["B", "4e", 0.286, 0.5403, 0.8471], ["B", "4e", 0.3214, 0.5399, 0.3115], ["B", "4e", 0.3603, 0.1726, 0.8572], ["B", "4e", 0.3601, 0.7412, 0.7882], ["O", "4e", 0.0177, 0.6729, 0.4795], ["O", "4e", 0.0598, 0.6797, 0.6742], ["O", "4e", 0.1157, 0.1913, 0.4008], ["O", "4e", 0.1735, 0.5718, 0.3593], ["O", "4e", 0.221, 0.5198, 0.7472], ["O", "4e", 0.2231, 0.1664, 0.5803], ["O", "4e", 0.2273, 0.5677, 0.5546], ["O", "4e", 0.2973, 0.5009, 0.1969], ["O", "4e", 0.3031, 0.0365, 0.4326], ["O", "4e", 0.3084, 0.2056, 0.7545], ["O", "4e", 0.3193, 0.7147, 0.6837], ["O", "4e", 0.3477, 0.6555, 0.8709], ["O", "4e", 0.3723, 0.2457, 0.4408], ["O", "4e", 0.3953, 0.0541, 0.8796], ["O", "4e", 0.4169, 0.6472, 0.3163]]}}, "values": {"volume_Å3_per_atom": 10.94, "density_g_per_cm3": 2.28, "formation_energy_eV_per_atom": -2.529, "band_gap_eV": 5.71, "least_direct_gap_eV": 5.71, "magnetic_order": "none"}, "measured": ["The calculation began from the structure of COD 2107353 (Krogh-Moe, Acta Crystallographica Section B, 1972)."], "notes_on_the_results": {"notes": ["Relaxed NaB₃O₅: space group P2_1/c, 108 atoms in the primitive cell, 10.94 Å³ per atom, 2.28 g/cm³", "Neighbours: Na1 has 7 O at 2.32 to 2.81 Å. Na2 has 6 O (5 at 2.22 to 2.45 and 1 at 2.76 Å) [1 more O at 3.15 Å]. Na3 has 6 O at 2.32 to 2.64 Å [1 more O at 3.06 Å]. B1, B2, B5, B6, B8 and B9 have 3 O at 1.34 to 1.41 Å. B3, B4 and B7 have 4 O at 1.44 to 1.52 Å. O1, O2, O3, O4, O7, O8, O11, O12 and O15 have 2 B at 1.35 to 1.49 Å (119 to 129° apart) and 1 Na at 2.22 to 2.49 Å. O5 and O9 have 2 B at 1.35 to 1.49 Å (120 to 136° apart) and 2 Na at 2.51 to 2.76 Å. O6 and O10 have 2 B at 1.34 to 1.44 Å (121 to 138° apart) and 1 Na at 2.62 to 2.81 Å. O13 and O14 have 2 B at 1.36 to 1.52 Å (117 to 122° apart) and 2 Na at 2.38 to 2.45 Å. The shortest Na–B distance is 2.77 Å and Na–Na 3.33 Å.", "Formation energy: −2.529 eV per atom, from bcc Na (space group Im-3m), α-rhombohedral B (space group R-3m) and O₂ molecules.", "Magnetism: no moments survive from a start with parallel spins.", "Band gap (LAK): 5.71 eV, direct, at Γ."]}, "run_times": {"this_calculation": ["The learned potential PET-MAD, first guess at the structure, which DFT may not use (108 atoms): 37 s on 4 vCPUs (Intel Xeon).", "VASP, LAK single point, 2 runs (108 atoms): 28 min (4 k-points, spin-polarised, light settings) and 65 min (24 k-points) on 16 vCPUs (AMD EPYC).", "The learned potential PET-OMat, finite-difference Hessian to precondition DFT's relaxation (108 atoms): 42 s on 4 vCPUs (Intel Xeon).", "VASP, LAK relaxation (108 atoms, 4 k-points, 7 steps): 85 min on 32 vCPUs (AMD EPYC).", "VASP, LAK single point with band energies, unfinished (108 atoms, 12 k-points): 86 min on 32 vCPUs (AMD EPYC).", "VASP, LAK single point with band energies (108 atoms, 24 k-points, bands at 61 k-points): 2.2 h on 32 vCPUs (AMD EPYC).", "Together these used 187 vCPU-hours."]}}